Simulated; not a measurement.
{"formula": "C3H2O4", "space_group": "P4_12_12", "property": "band gap", "method": {"name": "HSE06, without phonons or spin–orbit coupling, but for the values that name the coupling", "program": "dft", "known_error": "In our tests on crystals of molecules or rare-gas atoms, HSE06's gap was 2 to 4.6 eV narrower than our G₀W₀'s and 3.8 narrower than one measured band gap, though 0.3 above one edge of absorption."}, "notes": ["HSE06's band edges were sought on its k-mesh, at points where the ground state's bands lie at or near their edges, and where its own levels pointed to a narrower gap. So a place that symmetry doesn't fix is usually taken from those bands, and is only rough.", "Coordinates of k are in the reciprocal axes of the conventional cell."], "structure": {"cell": {"a": 6.02, "c": 10.468}, "sites": [["C", "4a", 0.1177, 0.1177, 0], ["C", "8b", 0.0816, 0.1817, 0.5602], ["H", "8b", 0.0987, 0.278, 0.0467], ["O", "8b", 0.0554, 0.9082, 0.4083], ["O", "8b", 0.1409, 0.3433, 0.6177]], "relaxed_in": "r²SCAN+rVV10", "starting_structure": "a calculated one from the Open Quantum Materials Database"}, "values": {"band_gap_eV": 5.43, "gap_type": "direct", "valence_top_at": "near k = (0, 0, 0.11)", "conduction_bottom_at": "near k = (0, 0, 0.11)", "least_direct_gap_eV": 5.43, "band_gap_with_spin_orbit_eV": 5.43}, "ground_state": {"method": "r²SCAN+rVV10", "program": "dft", "energy_above_hull_meV_per_atom": 259, "band_gap_eV": 4.09, "magnetic_order": "none"}, "notes_on_the_results": {"notes": ["The valence bands are as high at a point near k = (0.33, 0, 0), to within 0.01 eV.", "Spin–orbit coupling doesn't change the gap in r²SCAN on this structure, and so is taken not to change HSE06's.", "The remaining notes are on the crystal's structure and ground state.", "The crystal's relaxation began in space group P4_1 with 36 atoms in the primitive cell, and ended within 0.03 Å of the higher symmetry of space group P4_12_12."]}, "run_times": {"this_property": ["HSE06 single point with band energies (36 atoms, 18 k-points, bands at 6 k-points): 50 s on 16 vCPUs (AMD EPYC).", "r²SCAN single point, 2 runs (36 atoms): 19 s (36 k-points) and 33 s (100 k-points) on 4 vCPUs (Intel Xeon).", "r²SCAN single point with band energies, 2 runs (36 atoms, 36 k-points): 8 s (bands at 20 k-points) and 15 s (bands at 42 k-points) on 16 vCPUs (Intel Xeon).", "r²SCAN single point with band energies (36 atoms, 36 k-points, bands at 6 k-points): 25 s on 4 vCPUs (Intel Xeon).", "r²SCAN+SOC single point with band energies (36 atoms, 36 k-points, with a search for the band edges over many further k-points): 87 s on 16 vCPUs (Intel Xeon).", "Together these used 48 vCPU-minutes.", "Of these, the runs added for a study of the band edges with spin–orbit coupling (methods run: r²SCAN, r²SCAN+SOC) used 34 vCPU-minutes.", "A calculation may also rest on runs that weren't added for it."]}}